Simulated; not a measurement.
{"formula": "MgO", "crystal": "MgO", "space_group": "Fm-3m", "property": "how much a point defect lowers the lattice thermal conductivity", "of": {"defect": "B between the atoms", "charge": 3, "unpaired_electrons": 0, "masses_amu": {"B": 10.8}, "1e20_per_cm3_as_percent_of_the_atoms": 0.092}, "series": ["Defects between the atoms in MgO, at a charge of +3, as scatterers of heat", "B between the atoms in MgO, at each charge, as a scatterer of heat", "B between the atoms in different crystals, at a charge of +3, as a scatterer of heat"], "method": {"programs": "VASP 6.6.1 for the forces, phono3py 4.13 for three-phonon scattering and the Boltzmann equation, FourPhonon 1.3 for four-phonon scattering, and our own scripts for the sum over the three lowest branches, isotope scattering (by Tamura's formula), relaxations, force constants and T-matrix", "steps": ["The defect's spin and starting structure were taken from a separate search of ours in VASP, among several structures. By that search's energies in r²SCAN, set against HSE06's band edges, this is its stable charge for Fermi levels from 0 to 4.48 eV above the valence-band top, in a gap of 6.54 eV.", "It was relaxed in r²SCAN in supercells of 64 and 216 sites, and from r²SCAN's structure in HSE06 and in PBEsol in 64, each at that method's own lattice constants, in a uniform background charge. Since one k-point can distort a defect in the small supercell, r²SCAN relaxed it there with 4 symmetric ones, and the force that one alone then leaves was taken out of the other two methods' relaxations. Its distances and stretching constants are given for the large supercell in r²SCAN, and for the small one in the other two.", "In each of those, force constants were calculated for the guest and its first neighbours, and for any far-moved or spin-bearing atoms and their neighbours, by moves of ±0.02 Å, with symmetry used for equivalent atoms. HSE06 and PBEsol take the change from the small supercell to the large one from r²SCAN. Further out, to about 8 Å, the change in the force constants comes from the defect's strain and the pure crystal's third-order constants.", "Each phonon's rate of scattering is the T-matrix's, which holds to all orders for one defect in an endless crystal (after Mingo and others, 2010). It's averaged over the defect's orientations, multiplied by the concentration, and added to the phonon's other rates. A rate that is given for a frequency is a weighted mean over the phonons within about 12% of it, each scaled to it as the fourth power (or within about 20% and as the square, for the pure crystal's). So near a sharp resonance it can be far from the rate at that very frequency. Mass and bonds interfere, so their separate parts don't add up to the whole. A resonance here is a frequency at which one scattering channel's phase shift rises through an odd multiple of π/2, where that channel scatters as strongly as it can. It may be sharp or very broad, and is counted only if the shift goes on by at least 0.1π before it falls back. The shifts are found with the crystal's spectrum smoothed over about 0.2% of its highest frequency, so a resonance that needs a sharper feature of that spectrum, such as a flat band's edge, isn't counted. In 200 tests on coarser grids of frequencies and wavevectors, 96% gave the same result within 3%. In the others the lowest resonance moved by up to 60%, or was found on only one grid.", "The pure crystal was relaxed in each method, at 0 K and with no thermal expansion. HSE06's was relaxed in r²SCAN with the hybrid's change in the forces and stress added, as found in a supercell of 64 atoms.", "Its harmonic force constants come from moving each atom by ±0.02 Å, in r²SCAN in a supercell of 216 atoms. HSE06's and PBEsol's are those, plus the method's own difference from r²SCAN in 64 atoms. Each supercell has one k-point, away from Γ, and a cutoff of 420 eV. The dipoles' long-range part has VASP's Born charges in PBEsol, and the electronic permittivity in r²SCAN from our DFT code. It's multiplied by 1.01 in HSE06 and 0.92 in PBEsol, as fitted to their distant force constants.", "Its third- and fourth-order constants were fitted to the forces in small, randomly shaken supercells, in r²SCAN and in PBEsol. HSE06 has no fit of its own. It takes r²SCAN's, with the third order multiplied by 0.98, the ratio of the two methods' cubic forces in one shaken supercell.", "The conductivity is the lattice's alone, with three-phonon, four-phonon and natural isotope scattering, and is a mean over directions unless one is named. Relaxation times were summed over a mesh of 29,791 wavevectors, except in the three lowest branches, which our own script summed over 6,000 distinct ones that crowd towards Γ. There the three- and four-phonon rates are interpolated, with the three-phonon ones near Γ calculated on meshes two and four times as fine. For longer waves than were calculated, both are taken to fall as the square of the frequency. What the full solution of the Boltzmann equation adds to the relaxation times' result was taken from a mesh of 9,261 wavevectors, and the tunnelling between branches was added."], "known_error": "This method missed our pass mark against measurements at 300 K. For 11 impurities that give few free carriers, r²SCAN's added thermal resistivity is typically off by a factor of 1.6, either way, where the mark was 1.5. The worst three are off by 2.5 to 3, and the conductivity itself typically by 22%. Of 21 pairs of their samples that differ clearly, 15 are in the right order. A twelfth impurity gave no result. No oxide or interstitial is in that check. It's much worse for dopants that give free carriers. For five in Si, 3C-SiC and GaN, the measured added resistivity is typically four times r²SCAN's, and can be far more, probably because the carriers' own scattering is left out. So these values aren't those of a crystal with that many free carriers. The change in the force constants is cut off beyond the nearest atoms, in every method alike. Against r²SCAN's own forces for a frozen sound wave, on ten dopants, that put the bonds' part of the scattering off by about 10% in the middle of the acoustic band, and by a typical factor of 1.5 (2.7 at worst) at the lowest frequencies tested, either way. Against published calculations of 12 defects, r²SCAN's added resistivity is within 40% for nine. For three shallow dopants it's about two to four times smaller than theirs, which we haven't explained."}, "results": {"r²SCAN": {"mean_conductivity_at_300_K_without_free_carriers_W_per_m_K": {"pure": 50.4, "1e17 per cm³": 50.3, "1e18 per cm³": 50.0, "1e19 per cm³": 47.1, "1e20 per cm³": 32.3, "1e21 per cm³": 12.8}, "defects_per_cm3_that_lower_it_by": {"a tenth": 1.6e+19, "half": 2.1e+20}, "with_1e20_defects_per_cm3": {"fall_at_300_K_percent": 36, "added_thermal_resistivity_at_300_K_m_K_per_kW": 11, "conductivity_at_300_K_with_part_of_the_scattering_W_per_m_K": {"the change of the bonds alone, as if the guest had no mass": 32.5}, "other_conductivities_W_per_m_K": {"at 200 K": {"pure": 81.8, "with_defects": 44.5}, "at 400 K": {"pure": 36.0, "with_defects": 25.7}, "at 600 K": {"pure": 22.3, "with_defects": 17.9}, "with boundaries that limit free paths to 20 nm, at 300 K": {"pure": 19.7, "with_defects": 14.1}, "with boundaries that limit free paths to 100 nm, at 300 K": {"pure": 32.9, "with_defects": 20.8}, "with boundaries that limit free paths to 1000 nm, at 300 K": {"pure": 44.2, "with_defects": 27.3}}, "below_which_half_of_the_heat_is_carried_by_relaxation_times_at_300_K": {"frequency_THz": {"pure": 6.9}, "free_path_nm": {"pure": 33}}, "mean_scattering_rates_of_phonons_at_300_K_per_ns": {"2 THz": {"by_the_defects": 7.1, "by_their_bonds_alone": 7.1, "in_the_pure_crystal": 55}, "3 THz": {"by_the_defects": 37, "by_their_bonds_alone": 36, "in_the_pure_crystal": 140}, "4 THz": {"by_the_defects": 110, "by_their_bonds_alone": 97, "in_the_pure_crystal": 300}, "6 THz": {"by_the_defects": 240, "by_their_bonds_alone": 260, "in_the_pure_crystal": 330}, "8 THz": {"by_the_defects": 230, "by_their_bonds_alone": 230, "in_the_pure_crystal": 370}, "12 THz": {"by_the_defects": 290, "by_their_bonds_alone": 290, "in_the_pure_crystal": 540}}}, "lowest_resonance": {"frequency_THz": 4.9}, "the_guest's_neighbours": [{"to": "4 O", "distance_Å": 1.49, "stretching_constant_eV_per_Å2": 8.3}, {"to": "4 Mg", "distance_Å": 2.17, "stretching_constant_eV_per_Å2": 8.5}], "principal_stiffnesses_against_moving_that_atom_alone_eV_per_Å2": {"B": [31.6, 31.6, 31.6]}}, "HSE06": {"mean_conductivity_at_300_K_without_free_carriers_W_per_m_K": {"pure": 51.2, "1e17 per cm³": 51.2, "1e18 per cm³": 50.9, "1e19 per cm³": 47.9, "1e20 per cm³": 32.7, "1e21 per cm³": 12.8}, "defects_per_cm3_that_lower_it_by": {"a tenth": 1.6e+19, "half": 2e+20}, "with_1e20_defects_per_cm3": {"fall_at_300_K_percent": 36, "added_thermal_resistivity_at_300_K_m_K_per_kW": 11, "conductivity_at_300_K_with_part_of_the_scattering_W_per_m_K": {"the change of the bonds alone, as if the guest had no mass": 32.9}, "other_conductivities_W_per_m_K": {"at 200 K": {"pure": 83.3, "with_defects": 44.8}, "at 400 K": {"pure": 36.7, "with_defects": 26.1}, "at 600 K": {"pure": 22.6, "with_defects": 18.1}, "with boundaries that limit free paths to 20 nm, at 300 K": {"pure": 19.8, "with_defects": 14.2}, "with boundaries that limit free paths to 100 nm, at 300 K": {"pure": 33.2, "with_defects": 20.9}, "with boundaries that limit free paths to 1000 nm, at 300 K": {"pure": 44.8, "with_defects": 27.5}}, "below_which_half_of_the_heat_is_carried_by_relaxation_times_at_300_K": {"frequency_THz": {"pure": 6.8}, "free_path_nm": {"pure": 34}}, "mean_scattering_rates_of_phonons_at_300_K_per_ns": {"2 THz": {"by_the_defects": 7.9, "by_their_bonds_alone": 7.9, "in_the_pure_crystal": 53}, "3 THz": {"by_the_defects": 41, "by_their_bonds_alone": 40, "in_the_pure_crystal": 130}, "4 THz": {"by_the_defects": 130, "by_their_bonds_alone": 110, "in_the_pure_crystal": 290}, "6 THz": {"by_the_defects": 240, "by_their_bonds_alone": 260, "in_the_pure_crystal": 330}, "8 THz": {"by_the_defects": 230, "by_their_bonds_alone": 230, "in_the_pure_crystal": 370}, "12 THz": {"by_the_defects": 290, "by_their_bonds_alone": 290, "in_the_pure_crystal": 540}}}, "lowest_resonance": {"frequency_THz": 4.8}, "the_guest's_neighbours": [{"to": "4 O", "distance_Å": 1.49, "stretching_constant_eV_per_Å2": 8.6}, {"to": "4 Mg", "distance_Å": 2.16, "stretching_constant_eV_per_Å2": 8.7}], "principal_stiffnesses_against_moving_that_atom_alone_eV_per_Å2": {"B": [33.0, 33.0, 33.0]}}, "PBEsol": {"mean_conductivity_at_300_K_without_free_carriers_W_per_m_K": {"pure": 50.5, "1e17 per cm³": 50.5, "1e18 per cm³": 50.2, "1e19 per cm³": 47.1, "1e20 per cm³": 31.7, "1e21 per cm³": 12.2}, "defects_per_cm3_that_lower_it_by": {"a tenth": 1.5e+19, "half": 1.9e+20}, "with_1e20_defects_per_cm3": {"fall_at_300_K_percent": 37, "added_thermal_resistivity_at_300_K_m_K_per_kW": 12, "conductivity_at_300_K_with_part_of_the_scattering_W_per_m_K": {"the change of the bonds alone, as if the guest had no mass": 31.9}, "other_conductivities_W_per_m_K": {"at 200 K": {"pure": 81.1, "with_defects": 42.9}, "at 400 K": {"pure": 36.2, "with_defects": 25.3}, "at 600 K": {"pure": 22.3, "with_defects": 17.7}, "with boundaries that limit free paths to 20 nm, at 300 K": {"pure": 20.0, "with_defects": 14.1}, "with boundaries that limit free paths to 100 nm, at 300 K": {"pure": 33.5, "with_defects": 20.7}, "with boundaries that limit free paths to 1000 nm, at 300 K": {"pure": 44.8, "with_defects": 27.0}}, "below_which_half_of_the_heat_is_carried_by_relaxation_times_at_300_K": {"frequency_THz": {"pure": 6.9}, "free_path_nm": {"pure": 30}}, "mean_scattering_rates_of_phonons_at_300_K_per_ns": {"2 THz": {"by_the_defects": 8.1, "by_their_bonds_alone": 8.1, "in_the_pure_crystal": 55}, "3 THz": {"by_the_defects": 41, "by_their_bonds_alone": 40, "in_the_pure_crystal": 150}, "4 THz": {"by_the_defects": 130, "by_their_bonds_alone": 110, "in_the_pure_crystal": 290}, "6 THz": {"by_the_defects": 230, "by_their_bonds_alone": 250, "in_the_pure_crystal": 310}, "8 THz": {"by_the_defects": 230, "by_their_bonds_alone": 230, "in_the_pure_crystal": 350}, "12 THz": {"by_the_defects": 300, "by_their_bonds_alone": 300, "in_the_pure_crystal": 550}}}, "lowest_resonance": {"frequency_THz": 4.8}, "the_guest's_neighbours": [{"to": "4 O", "distance_Å": 1.5, "stretching_constant_eV_per_Å2": 7.9}, {"to": "4 Mg", "distance_Å": 2.17, "stretching_constant_eV_per_Å2": 8.3}], "principal_stiffnesses_against_moving_that_atom_alone_eV_per_Å2": {"B": [30.6, 30.6, 30.6]}}}, "agreement": "At 300 K, 1e20 of these defects per cm³ lower the mean conductivity by 36% in r²SCAN, 36% in HSE06 and 37% in PBEsol. So the methods agree closely on the added resistivity, whose largest value is 1.07 times the smallest. The lowest resonance is at 4.9 THz in r²SCAN, 4.8 THz in HSE06 and 4.8 THz in PBEsol.", "structure": {"host": {"cell_in_Å": {"r²SCAN": {"a": 4.193}, "HSE06": {"a": 4.197}, "PBEsol": {"a": 4.208}}, "sites_in_r²SCAN": [["Mg", "4a", 0.0, 0.0, 0.0], ["O", "4b", 0.5, 0.5, 0.5]], "starting_structure": "a measured one from the Crystallography Open Database"}, "the_guest's_place_in_r²SCAN_as_fractions_of_the_cell": [0.25, 0.25, 0.75], "nearby_atoms_in_r²SCAN_in_Å_from_the_guest_with_x_along_a_and_y_in_the_plane_of_a_and_b": [["B", 0.0, 0.0, 0.0], ["O", -0.86, 0.86, 0.86], ["O", 0.86, -0.86, 0.86], ["O", -0.86, -0.86, -0.86], ["O", 0.86, 0.86, -0.86], ["Mg", -1.25, -1.25, 1.25], ["Mg", 1.25, 1.25, 1.25], ["Mg", -1.25, 1.25, -1.25], ["Mg", 1.25, -1.25, -1.25]]}, "notes": {"on all the methods": ["These values are for this defect alone, spread at random, with no clusters or precipitates. The higher concentrations may be far more than the crystal can dissolve.", "A charged defect comes with free carriers or with other defects that balance its charge, and their own scattering is left out, as is any heat that carriers conduct. For a shallow dopant, the free carriers can scatter more than the dopant does.", "The charge's pull on the ions is included only within the supercell. In 16 tests in r²SCAN, carrying it on to 11 Å by Coulomb's law typically raised the added resistivity by about 10% (from −4 to +21%), so it's probably a little low here, unless other charges screen that pull. The rates at the lowest frequencies typically rose by half, and at most nearly threefold, while some others fell. In 56 more tests it moved the lowest resonance by over 10% in about a tenth, and at most by a factor of two.", "Spin–orbit coupling is left out.", "In r²SCAN, the added resistivity at 1e20 per cm³ changes by 0.81% without the finest mesh of wavevectors, by relaxation times.", "The pure crystal's own force constants and scattering rates were calculated once beforehand, in 138 core-hours, which the runs below leave out.", "VASP prints its BRMIX warning once in a charged cell's first, rough run, since that starts from neutral atoms' density. That one is harmless."]}, "run_times": ["r²SCAN relaxation in VASP, 2 runs (65 to 217 atoms): 396 to 966 s each on 32 vCPUs (AMD EPYC, Intel Xeon).", "r²SCAN relaxation in VASP (65 atoms): 54 s on 16 vCPUs (AMD EPYC).", "r²SCAN force constants in VASP (65 atoms): 643 s on 16 vCPUs (AMD EPYC).", "the change in the force constants, and the supercell's stability, 4 runs: 2 s each on 4 vCPUs (AMD EPYC, Intel Xeon).", "r²SCAN force constants in VASP, 2 runs (217 atoms): 2,124 to 2,141 s each on 32 vCPUs (AMD EPYC, Intel Xeon).", "the T-matrix, and the Boltzmann equation in phono3py, 3 runs: 351 to 393 s each on 16 vCPUs (Intel Xeon).", "the scattering's phase shifts, for any resonances, 3 runs: 74 to 89 s each on 16 vCPUs (AMD EPYC, Intel Xeon).", "HSE06 relaxation in VASP (65 atoms): 201 s on 16 vCPUs (AMD EPYC).", "HSE06 force constants in VASP (65 atoms): 1,243 s on 16 vCPUs (AMD EPYC).", "PBEsol relaxation in VASP (65 atoms): 202 s on 16 vCPUs (AMD EPYC).", "PBEsol force constants in VASP (65 atoms): 301 s on 16 vCPUs (AMD EPYC)."]}